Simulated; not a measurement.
{"formula": "CaAuIn3", "space_group": "P2_1/m", "property": "Mössbauer parameters", "of": {"nucleus": "197Au"}, "method": {"name": "r²SCAN", "program": "dft", "known_error": "Those of linear gold(I) were 11 to 38% too small, and those of square-planar gold(III) up to 1.9 mm/s off, most of all where the measured one is near zero."}, "notes": ["Spin–orbit coupling is left out, which can move the gradients at and beside Au and In. In our tests it moved some heavy elements' by next to nothing, and Bi's in Bi₂Se₃ by over half.", "The line was fitted to shifts from −1.47 to +2.45 mm/s, so one outside that range may be further off."], "caution": "The crystal's structure or ground state is in some doubt; see the notes after the results.", "values": {"sites": {"Au": {"isomer_shift_mm_per_s": null, "quadrupole_splitting_mm_per_s": -1.49, "Vzz_1e21_V_per_m2": -12.9, "asymmetry": 0.75, "Vzz_axis": "at 17° to its shortest bond (to In)"}}}, "structure": {"cell": {"a": 6.145, "b": 6.345, "c": 7.139, "beta": 114.7}, "sites": [["Ca", "2e", 0.0757, 0.25, 0.355], ["Au", "2e", 0.7013, 0.25, 0.5439], ["In", "2e", 0.1268, 0.25, 0.8734], ["In", "4f", 0.4749, 0.5104, 0.2068]], "relaxed_in": "r²SCAN", "starting_structure": "a calculated one from the Alexandria database"}, "ground_state": {"method": "r²SCAN", "program": "dft", "energy_above_hull_meV_per_atom": 61, "magnetic_order": "none"}, "notes_on_the_results": {"notes": ["The parameters are for atoms at rest. Velocities are for the γ ray of 77.3 keV. The splitting has the sign of eQVzz, for the ground level's tabulated quadrupole moment Q of +547 mb (Stone, IAEA, INDC(NDS)-0833, 2021).", "At Au the isomer shift comes out as +3.99 mm/s.", "By Löwdin's projections in the DFT code, Au's d orbitals hold 9.64 electrons, and dxy + dx²−y² − (dxz + dyz)/2 − dz² is +0.03, with z along the axis of Vzz. These counts move charge from anions to cations, so they compare only between sites with like neighbours, and to about 0.03 electron. A positive imbalance makes Vzz more positive, but uneven p orbitals, which aren't counted, often outweigh it.", "The isomer shift is against a source in Pt, from the density at the nucleus by a straight line that is fitted to the measured shifts of 12 sites. It misses those by nearly a fifth of their range, so the shift isn't given as a value.", "The remaining notes are on the crystal's structure and ground state.", "Another structure of this formula, one built by analogy with a form of SrAuIn₃, in space group I4mm, lies 32 meV per atom below the crystal."]}, "run_times": {"this_property": ["r²SCAN single point with electric field gradients (10 atoms, 1,680 k-points): 47 s on 16 vCPUs (Intel Xeon).", "r²SCAN single point with electric field gradients on a coarser k-mesh as a check (10 atoms, 756 k-points): 59 s on 4 vCPUs (Intel Xeon).", "r²SCAN single point (10 atoms, 350 k-points): 20 s on 16 vCPUs (AMD EPYC).", "Together these used 22 vCPU-minutes."]}}